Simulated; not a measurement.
{"formula": "RaSr2Se3", "space_group": "P-3m1", "property": "spin–orbit splittings at the band edges", "method": {"name": "r²SCAN with spin–orbit coupling", "program": "dft", "known_error": "In our tests on 11 semiconductors with no atom heavier than tellurium, r²SCAN's split-off energies were typically 5% under the measured ones (in Carrier and Wei, arXiv:cond-mat/0403409), while its gaps are usually too narrow, and its spin splittings have had only one test against measurement (Sakano et al., arXiv:1205.3005)."}, "notes": ["The bands, and so the gap, were made self-consistent with spin–orbit coupling, with no atom moved.", "The crystal has an inversion, which with time reversal keeps every level twofold, so no band's spins are split.", "The remaining notes are on the crystal's structure and ground state.", "Nearly all the compounds of Ra from which the hull is built are copies of like elements' compounds, so a missing competing phase is likelier than usual.", "The gap in r²SCAN+rVV10 is typically 20 to 30% too narrow, by our tests.", "With spin–orbit coupling a gap in r²SCAN+rVV10 is usually too narrow, so it needn't be nearer the real one than the gap without."], "values": {"r²SCAN_gap_without_the_coupling_eV": 2.51, "r²SCAN_gap_with_the_coupling_eV": 2.38, "valence_top_at": "Γ", "conduction_bottom_at": "M", "valence_split_off_energy_eV": 0.44, "valence_spin_splitting_meV": 0, "valence_spin_splitting_coefficient_α_eV_Å": 0, "conduction_spin_splitting_meV": 0, "conduction_spin_splitting_coefficient_α_eV_Å": 0}, "structure": {"cell": {"a": 4.537, "c": 11.185}, "sites": [["Ra", "1a", 0, 0, 0], ["Sr", "2d", "1/3", "2/3", 0.3427], ["Se", "1b", 0, 0, 0.5], ["Se", "2d", "1/3", "2/3", 0.8143]], "relaxed_in": "r²SCAN+rVV10", "starting_structure": "a guess, made by putting other elements into another crystal's structure, with its cell estimated from like compounds, by learned potentials and a fit to DFT's volumes"}, "ground_state": {"method": "r²SCAN+rVV10", "program": "dft", "energy_above_hull_meV_per_atom": 21, "magnetic_order": "none"}, "notes_on_the_results": {"notes": ["Without the coupling, the valence edge at Γ has three levels within 44 meV. With it, the second pair of levels there lies 39 meV lower than the first, and the third 457 meV lower. That fits one threefold level which the crystal field has split, with a split-off energy of 436 meV, though the levels' orbitals weren't examined.", "Without the coupling, the conduction edge isn't a threefold level that lies clear of the other bands, so it gets no split-off energy."]}, "run_times": {"this_property": ["r²SCAN single point, 2 runs (6 atoms): 12 s (50 k-points) and 13 s (243 k-points) on 4 vCPUs (Intel Xeon).", "r²SCAN single point with band energies, 2 runs (6 atoms, 50 k-points): 8 s (bands at 20 k-points) and 12 s (bands at 52 k-points) on 4 vCPUs (Intel Xeon).", "r²SCAN+SOC single point with band energies (6 atoms, 50 k-points, with a search for the band edges over many further k-points): 97 s on 16 vCPUs (Intel Xeon).", "Together these used 29 vCPU-minutes."]}}